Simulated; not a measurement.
{"formula": "FeScF6", "space_group": "Fm-3m", "property": "magnetic ground state among collinear orders", "method": {"name": "r²SCAN+U (U = 2.5 eV on Fe)", "program": "dft", "known_error": "On oxides and halides with a U in our tests, it told rightly whether a magnet has a net moment or is an antiferromagnet in 158 of 184, missed measured ordered moments by 0.3 μB on average, and gave an order to 10 of 11 that really have none. Its competing phases and elements may have used any of our builds. Put on one zero, their energies agreed within 0.13 meV per atom in nine of ten, but about one magnetic run in fifty ended in another state."}, "notes": ["The moments are spins alone, and a site's is that within a sphere whose radius is about 0.4 of its atom's shortest bond.", "In our tests on five chlorides and bromides, the gap in r²SCAN with a U was up to 1.5 eV too narrow. We have tested no fluoride, whose gap may be several eV too narrow."], "caution": "Some of these results are doubtful; see the notes after them.", "structure": {"cell": {"a": 7.892}, "sites": [["Fe", "4a", 0, 0, 0], ["Sc", "4b", 0.5, 0.5, 0.5], ["F", "24e", 0.2449, 0, 0]], "relaxed_in": "r²SCAN+U (U = 2.5 eV on Fe)", "starting_structure": "a calculated one from the Alexandria database"}, "values": {"magnetic_order": "antiferromagnetic", "kind_of_order_is_decided_in_this_method": true, "net_moment_μB_per_formula_unit": 0.0, "site_moments_μB": {"Fe": [4.12, -4.12], "F": [0.08, -0.08]}, "list_of_orders": [{"order": "the ground state's order (spins opposed in half of the Fe–Fe pairs at 5.58 Å)", "energy_meV_per_magnetic_atom": -2.8}, {"order": "spins opposed in 2/3 of the Fe–Fe pairs at 5.58 Å", "energy_meV_per_magnetic_atom": -0.4}, {"order": "parallel spins", "energy_meV_per_magnetic_atom": 0}, {"order": "no moments", "energy_meV_per_magnetic_atom": 3752}]}, "ground_state": {"method": "r²SCAN+U", "program": "dft", "energy_above_hull_meV_per_atom": 12}, "notes_on_the_results": {"notes": ["By their coarse meshes of k-points, the list's energies can be several meV off.", "Spins are opposed in half of the Fe–Fe pairs at 5.58 Å and in all at 7.89 Å. The spins form alternating (111) layers, 4.6 Å apart.", "This is the lowest state found from four collinear starts. The list's distances and energies, per Fe, are from rougher runs with fewer k-points, on the structure relaxed from parallel spins. With the full k-points, and relaxed only where that promised a gain, this state lies 2.8 meV per Fe below parallel spins. Relaxing this order promised next to no gain, so its structure is the one to which the parallel start relaxed. In the list, the state at +3752 is a metal."]}}